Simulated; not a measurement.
{"formula": "Fe2BP3O12", "space_group": "P6_3/m", "property": "relaxed structure and ground state", "method": {"name": "B3LYP", "program": "dft", "in_general": "The crystal is relaxed with density functional theory in a plane-wave PAW code, using B3LYP, a hybrid functional that was fitted to molecules, with a fifth of exact exchange, with spin. DFT starts from a learned potential's guess (PET-MAD or PET-OMat) where that lies near the starting structure, and from the starting structure too where the guess goes far. A few collinear magnetic orders are tried wherever a moment survives, and the relaxation keeps the starting symmetry unless such an order lowers it. All this is at 0 K, for perfectly ordered crystals, without zero-point energy, spin–orbit coupling, a Hubbard U or long-range dispersion forces. Here r²SCAN relaxes each crystal first and searches its magnetic orders. B3LYP then relaxes it again on a coarser k-mesh, and its energy is corrected to the usual mesh by the change that r²SCAN shows between the two. In HSE06, where we tested it, that leaves an error of about 2 meV per atom in an insulator, and up to 20 in a metal. Where both functionals give a crystal no moments and a gap of over 0.15 eV, and r²SCAN shows that the coarser mesh displaces its structure, that is corrected in the same way."}, "structure": {"cell": {"a": 8.16, "c": 7.491}, "sites": [["Fe", "4f", "1/3", "2/3", 0.046], ["B", "2a", 0, 0, 0.25], ["P", "6h", 0.361, 0.0439, 0.25], ["O", "6h", 0.0467, 0.1847, 0.25], ["O", "6h", 0.13, 0.5169, 0.25], ["O", "12i", 0.1599, 0.7212, 0.5813]], "relaxed_in": "B3LYP", "starting_structure": "a measured one from the Crystallography Open Database", "before_relaxation": {"space_group": "P6_3/m", "cell": {"a": 8.031, "c": 7.409}, "sites": [["Fe", "4f", "1/3", "2/3", 0.0481], ["B", "2a", 0, 0, 0.25], ["P", "6h", 0.3604, 0.045, 0.25], ["O", "6h", 0.0571, 0.1904, 0.25], ["O", "6h", 0.1263, 0.5214, 0.25], ["O", "12i", 0.1624, 0.7282, 0.5797]]}}, "values": {"volume_Å3_per_atom": 12.0, "density_g_per_cm3": 3.13, "formation_energy_eV_per_atom": -2.262, "band_gap_eV": 4.05, "least_direct_gap_eV": 4.08, "magnetic_order": "antiferromagnetic", "net_spin_moment_μB_per_formula_unit": 0.0, "largest_atomic_spin_moment_μB": 4.0}, "measured": ["Measured at an unlisted temperature: a = 8.031 Å and c = 7.409 Å (Zhang et al., Journal of Solid State Chemistry, 2010; COD 1563586). The relaxed volume is 4.4% larger. In the measured cell, the relaxed fractional coordinates put every atom within 0.08 Å of its measured place."], "notes_on_the_results": {"notes": ["Relaxed Fe₂BP₃O₁₂: space group P6_3/m, 36 atoms in the primitive cell, 12.00 Å³ per atom, 3.13 g/cm³", "Neighbours: Fe has 6 O (3 at 1.93 and 3 at 2.13 Å) [FeO₆ octahedron, uneven bonds, angles 74 to 98°]. B has 3 O at 1.36 Å. P has 4 O (2 at 1.51, 1 at 1.53 and 1 at 1.59 Å). O1 has 1 B at 1.36 Å and 1 P at 1.59 Å (B–O–P 142°). O2 has 1 P at 1.53 Å and 2 Fe at 2.13 Å. O3 has 1 P at 1.51 Å and 1 Fe at 1.93 Å (P–O–Fe 145°). The shortest Fe–Fe distance is 3.06 Å.", "Formation energy: −2.262 eV per atom, from ferromagnetic bcc Fe (space group Im-3m), α-rhombohedral B (space group R-3m), black P (space group Cmce; measured enthalpies usually start from red P or else from white P, which lies higher) and O₂ molecules.", "Magnetism: antiferromagnetic, with no net moment. Spins are opposed in all of the Fe–Fe pairs at 3.06 Å. The spins form alternating (111) layers, 1.8 Å apart. The moments within atomic spheres, whose radii are about 0.4 of each atom's shortest bond and so grow with it, are Fe ±4.00, O3 ±0.09 μB. r²SCAN searched the magnetic orders from 12 collinear starts, and its best with opposed spins was then relaxed in B3LYP, as were parallel spins. In B3LYP it lies 12.5 meV per Fe below them. In r²SCAN itself, the best order with opposed spins lies 19.8 meV per Fe below parallel spins.", "r²SCAN had relaxed the crystal to 11.54 Å³ per atom.", "Band gap (B3LYP): 4.05 eV, indirect, from L to Γ. The least direct gap is 4.08 eV, at A. On this structure r²SCAN's gap is 2.27 eV, and its least direct gap is 2.30 eV."]}, "run_times": {"this_calculation": ["The learned potential PET-OMat, first guess at the structure, which DFT may not use (36 atoms): 12 s on 4 vCPUs (AMD EPYC).", "r²SCAN single point, 6 runs (36 atoms, 3×3×3 k-mesh): from 12 s (light settings) to 34 s (spin-polarised, light settings) on 4 vCPUs, summing to 2.4 min.", "r²SCAN single point, 15 runs (spin-polarised): from 5 s (36 atoms, 3×3×3 k-mesh, light settings) to 66 s (36 atoms, 5×5×5 k-mesh) on 16 vCPUs, summing to 5.2 min.", "r²SCAN relaxation, 2 runs (36 atoms, 3×3×3 k-mesh, spin-polarised): 10 s (5 steps) and 46 s (7 steps) on 16 vCPUs.", "B3LYP single point, 2 runs (36 atoms, 3×3×3 k-mesh, spin-polarised): 59 to 63 s each on 16 vCPUs (AMD EPYC).", "PBEsol+U single point, 2 runs (36 atoms, 2×2×2 k-mesh, spin-polarised): 17 s each on 4 vCPUs (AMD EPYC).", "B3LYP single point, 2 runs (36 atoms, 3×3×3 k-mesh, spin-polarised): 3.1 to 3.8 min each on 16 vCPUs (AMD EPYC).", "B3LYP relaxation, 2 runs (36 atoms, 3×3×3 k-mesh, spin-polarised, 7 steps): 3.1 to 18 min each on 16 vCPUs.", "r²SCAN single point with band energies, 2 runs (36 atoms, 5×5×5 k-mesh, spin-polarised): 41 s (bands at 39 k-points) and 51 s (bands at 52 k-points) on 16 vCPUs (Intel Xeon).", "B3LYP single point with band energies (36 atoms, 3×3×3 k-mesh, bands at 2 k-points, spin-polarised): 2.6 min on 16 vCPUs (Intel Xeon).", "Together these used 11 vCPU-hours."]}}